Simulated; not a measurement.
{"formula": "BaMo6Se8", "space_group": "R-3", "property": "plasma frequency and Fermi velocity", "method": {"name": "r²SCAN", "program": "The DFT code and BoltzTraP2 26.3.1", "known_error": "In our tests on 28 metals, its plasma frequencies missed the measured ones by 13% in the median and were mostly too high, most of all in the magnets Fe and FeSn, at 1.7 and 2.6 times the measured."}, "notes": ["BoltzTraP2 interpolated the bands from 342 irreducible k-points. The sums over the Fermi surface are at 300 K, without spin–orbit coupling. The plasma frequency is Drude's, unscreened. All electrons are taken to have one mean free path λ, which isn't calculated. Correlations that make electrons heavier are left out."], "structure": {"cell": {"a": 9.724, "c": 12.381}, "sites": [["Ba", "3a", 0, 0, 0], ["Mo", "18f", 0.0101, 0.1625, 0.4112], ["Se", "6c", 0, 0, 0.2508], ["Se", "18f", 0.0113, 0.3695, 0.2499]], "relaxed_in": "r²SCAN", "starting_structure": "a calculated one from the Alexandria database"}, "values": {"plasma_frequency_eV": 1.05, "rms_fermi_velocity_1e5_m_per_s": 1.38, "resistivity_times_mean_free_path_1e-16_ohm_m2": 69.6, "lowest_plasma_frequency_eV": 1.02, "highest_plasma_frequency_eV": 1.12, "resistivity_times_mean_free_path_along_best_axis_1e-16_ohm_m2": 67.6, "resistivity_times_mean_free_path_along_worst_axis_1e-16_ohm_m2": 70.6}, "ground_state": {"method": "r²SCAN", "program": "dft", "energy_above_hull_meV_per_atom": 8, "magnetic_order": "none"}, "notes_on_the_results": {"notes": ["The plasma frequency is 1.02 eV in the ab plane and 1.12 along c, with a root mean square of 1.05. On their own k-mesh, these sums have 0.50 states per eV and atom at the Fermi level.", "The resistivity times λ is 70.6 × 10⁻¹⁶ Ω m² in the ab plane and 67.6 along c, with a harmonic mean of 69.6.", "The remaining notes are on the crystal's structure and ground state.", "The ground state's Fermi level lies about 0.2 eV below a gap of about 1.2 eV, with 2 holes between them for every 15 atoms."]}, "run_times": {"this_property": ["r²SCAN single point with band energies, 5 runs (15 atoms, 128 k-points): from 13 s (bands at 120 k-points) to 38 s (bands at 320 k-points) on 16 vCPUs, summing to 2.0 min.", "BoltzTraP2, band interpolation and Boltzmann transport, 3 runs (15 atoms, 4 bands): from 3 s (120 irreducible k-points) to 4 s (342 irreducible k-points) on 4 vCPUs (AMD EPYC), summing to 11 s.", "Together these used 34 vCPU-minutes."]}}